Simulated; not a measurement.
{"formula": "CeHICl", "space_group": "P-3m1", "property": "Bader charges", "method": {"name": "r²SCAN+rVV10, with Bader's analysis of the density", "program": "our DFT code", "known_error": "In our tests on over 100 crystals, our DFT code's and VASP's mean charges of an element differed by 0.01 e in the median, and by about 0.3 e at most, in perchlorates, where our DFT code's match a calculation with all the electrons."}, "notes": ["A Bader charge is not an oxidation state: in a salt it's usually smaller, and in an alloy it also counts how the atoms share the space.", "Our own script averages the atoms' charges, and gives any maximum of the density on a bond between two like atoms of a non-metal or metalloid to those atoms.", "The values leave out spin–orbit coupling.", "The remaining notes are on the crystal's structure and ground state.", "r²SCAN leaves the 4f electron of trivalent Ce at the Fermi level, which can make an insulator a metal. A partly filled 4f shell has several states in r²SCAN, and a calculation can end in one that is up to 0.1 eV per atom above the lowest.", "Beside the open 4f shell of trivalent Ce, Eu or Yb, the gap in r²SCAN+rVV10 usually opens at the 4f levels, and was 4 to 8 times too narrow in our tests on five oxides.", "With spin–orbit coupling a gap in r²SCAN+rVV10 is usually too narrow, so it needn't be nearer the real one than the gap without.", "r²SCAN+rVV10 can choose the wrong magnetic order, or give one to a crystal that really has none."], "caution": "The crystal's structure or ground state is in some doubt; see the notes after the results.", "values": {"mean_charges_e": {"Ce": 1.88, "H": -0.59, "I": -0.57, "Cl": -0.71}, "mean_basin_volumes_Å3": {"Ce": 19.6, "H": 8.4, "I": 42.3, "Cl": 31.0}}, "structure": {"cell": {"a": 4.076, "c": 14.132}, "sites": [["Ce", "2c", 0, 0, 0.2208], ["H", "2d", "1/3", "2/3", 0.2251], ["I", "2d", "1/3", "2/3", 0.6224], ["Cl", "2d", "1/3", "2/3", 0.8996]], "relaxed_in": "r²SCAN+rVV10", "starting_structure": "a calculated one from the Open Quantum Materials Database"}, "ground_state": {"method": "r²SCAN+rVV10", "program": "our DFT code", "energy_above_hull_meV_per_atom": 9, "magnetic_order": "ferromagnetic", "kind_of_order_is_decided_in_this_method": false}, "notes_on_the_results": {"notes": ["The remaining notes are on the crystal's structure and ground state.", "The magnetic order is undecided, since the lowest states are too close to rank with confidence.", "The magnetic order is in doubt, since the runs that ranked the orders may have filled the orbitals differently."]}, "run_times": {"this_property": ["Our DFT code, r²SCAN+rVV10 single point with Bader charges (8 atoms, 225 k-points, spin-polarised): 87 s on 4 vCPUs (AMD EPYC)."]}}